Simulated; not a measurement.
{"formula": "HfPd5Ag2", "space_group": "I4/mmm", "property": "orbital make-up of the electronic states", "method": {"name": "r²SCAN, with Löwdin's projections of the states", "program": "our DFT code", "known_error": "In our tests on 61 crystals, our DFT code and VASP agreed within 0.05 eV on a centre and 1 point on a share nine times in ten, but another choice of orbitals often changes a share by 10 to 60% of itself, and typically moves a centre by 0.1 eV, or by 0.3 for an early metal's d and 0.7 for a metal's p."}, "notes": ["Our DFT code projects the states on free atoms' orbitals, made orthogonal by Löwdin's method, and our own script averages over energy, so counts and shares are approximate.", "A shell's centre is the mean energy of the middle 80% of its filled states, over all its element's atoms, and its marks are the means around their 10% and 90% points. Its count includes its share of the bonds, so a formally empty shell has one too.", "Energies are from the Fermi level, and states are counted down to −12 eV, or −17 for Hf 5d. A shell may have gaps between its marks, so its centre is a mean and needn't be a level. Weight in a distant band can pull a mark far out, and the centre too.", "Densities of states are of both spins, and are converged to about 5%, except beside narrow peaks and in dips. Those at the Fermi level are averaged over about 0.1 eV, so beside a steep edge they take in its tail.", "These states are calculated without spin–orbit coupling, which would split Hf 5d."], "caution": "Some of these results are doubtful; see the notes after them.", "values": {"filled_shells": {"Hf 5d": {"electrons_per_atom": 2.7, "centre_eV": -3.46, "lower_mark_eV": -5.3, "upper_mark_eV": -1.1}, "Pd 4d": {"electrons_per_atom": 9.3, "centre_eV": -3.02, "lower_mark_eV": -5.0, "upper_mark_eV": -1.3}, "Ag 4d": {"electrons_per_atom": 9.8, "centre_eV": -4.64, "lower_mark_eV": -5.8, "upper_mark_eV": -2.7}}, "states_at_the_fermi_level_per_eV_per_atom": 0.32, "mean_states_per_eV_per_atom_in_ranges_from_the_fermi_level": {"−1.5 to 0 eV": 0.64, "−0.3 to 0 eV": 0.13, "0 to 0.3 eV": 0.47, "0 to 1.5 eV": 0.35}, "shares_at_the_fermi_level_percent": {"Pd 4d": 30, "Hf 5d": 19, "Ag 4d": 5, "the rest": 46}, "states_at_the_fermi_level_per_eV_per_atom_of_its_element": {"Hf 5d": 0.5, "Pd 4d": 0.16, "Ag 4d": 0.064}}, "structure": {"cell": {"a": 4.06, "c": 15.486}, "sites": [["Hf", "2a", 0, 0, 0], ["Pd", "2b", 0, 0, 0.5], ["Pd", "8g", 0, 0.5, 0.1217], ["Ag", "4e", 0, 0, 0.2515]], "relaxed_in": "r²SCAN", "starting_structure": "a calculated one from the Alexandria database"}, "ground_state": {"method": "r²SCAN", "program": "our DFT code", "energy_above_hull_meV_per_atom": 0, "magnetic_order": "none"}, "notes_on_the_results": {"notes": ["Within 1.5 eV of the Fermi level the density of states, per eV and atom and averaged over about 0.1 eV, is highest (1.36) at the lower end of that range. Within 1.5 eV of the Fermi level it is lowest (0.099) at −0.20 eV.", "The rest of the states lies in shells that aren't named, such as most elements' outer s, or in no orbital, as between the atoms. At the Fermi level it is so large that the named shells are a poor description. Most metals' empty p shells aren't projected on, so their neighbours' counts and shares take in part of that weight."]}, "run_times": {"this_property": ["Our DFT code, r²SCAN single point with density of states (8 atoms, 9×9×9 k-mesh, 17×17×17 k-mesh for the density of states): 26 s on 16 vCPUs (AMD EPYC)."]}}